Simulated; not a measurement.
{"formula": "BiMnO4", "space_group": "I4_1/a", "property": "electric field gradients and quadrupole couplings", "method": {"name": "r²SCAN+U (U = 1.7 eV on Mn)", "program": "dft", "known_error": "In our tests on 74 crystals, none a known magnet or with a U, 83 quadrupole couplings lay typically 10% from the measured ones, but small ones can be far off, and in four salts with nearly degenerate d orbitals Fe's Mössbauer splittings were mostly 1.6 to 3 times too large."}, "notes": ["The gradients are for atoms at rest. Vzz is the tensor's principal value of largest size. A coupling is the size of eQVzz/h, for the isotope's tabulated quadrupole moment Q (Stone, IAEA, INDC(NDS)-0833, 2021, and for Bi arXiv:2503.19488). The gradients are calculated with harder PAW data than usual, which can change the gradients at elements other than Bi by about a tenth.", "Spin–orbit coupling is left out, which can move the gradients at and beside Bi. In our tests it moved some heavy elements' by next to nothing, and Bi's in Bi₂Se₃ by over half.", "The gradients are those of the magnetic state, whose order, uneven filling of the orbitals or slight distortion can give a site a gradient or an asymmetry that the structure's symmetry forbids. Where it makes a site's atoms differ, the largest is given. An NQR line leaves out the hyperfine field of that order, which would split it.", "The remaining notes are on the crystal's structure and ground state.", "In our tests on oxides, the gap in r²SCAN with a U missed measured ones by 0.5 eV on average, and was about as often too wide as too narrow.", "r²SCAN+U can choose the wrong magnetic order, or give one to a crystal that really has none."], "caution": "The crystal's structure or ground state is in some doubt; see the notes after the results.", "structure": {"origin_choice": 2, "cell": {"a": 5.066, "c": 11.721}, "sites": [["Bi", "4a", 0, 0.25, 0.125], ["Mn", "4b", 0, 0.25, 0.625], ["O", "16f", 0.1369, 0.001, 0.2986]], "relaxed_in": "r²SCAN+U (U = 1.7 eV on Mn)", "starting_structure": "a calculated one from the Open Quantum Materials Database"}, "values": {"sites": {"Bi": {"Vzz_1e21_V_per_m2": 5.39, "asymmetry": 0.02, "Vzz_axis": "along c", "isotope": "209Bi", "quadrupole_coupling_size_MHz": 55.0, "highest_NQR_line_MHz": 9.16}, "Mn": {"Vzz_1e21_V_per_m2": 4.44, "asymmetry": 0.0, "isotope": "55Mn", "quadrupole_coupling_size_MHz": 35.4, "highest_NQR_line_MHz": 10.6}, "O": {"Vzz_1e21_V_per_m2": 8.26, "asymmetry": 0.66, "isotope": "17O", "quadrupole_coupling_size_MHz": 5.11, "highest_NQR_line_MHz": 1.43}}}, "ground_state": {"method": "r²SCAN+U", "program": "dft", "energy_above_hull_meV_per_atom": 188, "magnetic_order": "antiferromagnetic"}, "notes_on_the_results": {"notes": ["By Löwdin's projections, Bi's p orbital along the axis of Vzz holds 0.49 electrons, and the two across it 0.49 each on average. These counts move charge from anions to cations, so they compare only between sites with like neighbours, and to about 0.03 electron. In our tests an imbalance of under 0.2 electron followed the gradient poorly.", "The remaining notes are on the crystal's structure and ground state.", "Another structure of this formula, one built by analogy with a form of BiVO₄, in space group I4_1/amd, lies 14 meV per atom below the crystal.", "The electrons with a U may settle in several states, and this is the lowest that a search found in this cell."]}, "run_times": {"this_property": ["r²SCAN+U single point with electric field gradients (24 atoms, 128 k-points, spin-polarised, 800 eV cutoff): 5.3 min on 16 vCPUs (Intel Xeon).", "r²SCAN+U single point (24 atoms, 128 k-points, spin-polarised): 27 s on 16 vCPUs (AMD EPYC).", "Together these used 92 vCPU-minutes."]}}